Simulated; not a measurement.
{"formula": "Mg10AuBi4", "space_group": "I4/m", "property": "optical response and colour of a metal", "method": {"name": "r²SCAN+rVV10", "program": "dft", "known_error": "In our tests on 21 metals, its reflectance near 633 nm missed the measured one by 4 percentage points in the median, but by 19 to 28 in copper, TiN and AuAl₂, and in an earlier test by 38 in VN."}, "notes": ["The spectrum is that of independent particles, without local fields or spin–orbit coupling. The free electrons' damping isn't calculated, but taken as 0.1 eV. The transitions between bands are smeared by 0.1 eV, and their lifetimes, which would smooth peaks and dips, are left out.", "A reflectance is a flat surface's at normal incidence, and the colour is that of its mirror reflection in daylight. They and ε are means over polarisations. The film is free-standing and has that mean ε, and the sunlight is AM1.5G. The sphere is far smaller than the wavelength, and a value for a range is a mean over photon energy. The dip is the lowest clear local minimum from 390 to 750 nm, and its place is only rough.", "The lowest plasmon is taken as the first energy at which ε₁ rises through zero with an ε₂ under 2, or under 5 if that zero is sharp. The strongest peak of energy loss can lie far higher."], "structure": {"cell": {"a": 10.872, "c": 6.771}, "sites": [["Mg", "4d", 0, 0.5, 0.25], ["Mg", "16i", 0.089, 0.1807, 0.2287], ["Au", "2a", 0, 0, 0], ["Bi", "8h", 0.1989, 0.3981, 0]], "relaxed_in": "r²SCAN+rVV10", "starting_structure": "a calculated one from the Alexandria database"}, "values": {"unscreened_plasma_energy_of_free_electrons_eV": 3.16, "least_unscreened_plasma_energy_over_polarisations_eV": 3.1, "polarisation_of_plasmon_and_onset": "none, as they are those of the mean ε", "lowest_plasmon_eV": 0.83, "interband_onset_eV": null, "width_of_clear_window_above_plasmon_eV": 0.0, "reflectance_percent": {"450 nm": 43, "550 nm": 51, "633 nm": 48, "650 nm": 48}, "permittivity_at_633_nm": {"ε1": 11, "ε2": 19}, "dip_in_reflectance": {"wavelength_nm": 430, "reflectance_percent": 41}, "interband_ε2": {"0.5 eV": 5.4, "0.75 eV": 1.9, "1 eV": 1.7, "1.25 eV": 5.6, "1.5 eV": 15, "2 eV": 20, "3 eV": 15, "5 eV": 5.5}, "colour_CIELAB": {"L*": 76, "a*": -4, "b*": 7, "C*": 8}, "sunlight_absorbed_by_an_opaque_piece_percent": 53, "daylight_through_a_10_nm_film_percent": 22, "width_of_hyperbolic_range_eV": 0.0, "absorption_of_a_small_sphere_in_water_um2_per_um3": {"400 to 700 nm": 12, "700 to 1350 nm": 2.9}, "mean_interband_ε2_from_800_to_2500_nm": 5.2}, "ground_state": {"method": "r²SCAN+rVV10", "program": "dft", "energy_above_hull_meV_per_atom": 39, "magnetic_order": "none"}, "notes_on_the_results": {"notes": ["The free electrons' plasma energy is 3.16 eV (3.2 across c and 3.1 along c). With the transitions between bands, the lowest plasmon lies at 0.83 eV, where the mean ε₁ rises through zero and ε₂, with the free electrons' part, is 3.2. With such a loss a zero counts only if its width is under a fifth of its energy, and this one's width is 0.11 eV, which depends on the assumed damping. By axis, the lowest plasmons are: 0.84 eV across c and 0.81 eV along c.", "Up to 8 eV, the mean ε₂ of the transitions between bands has local peaks of 21 at 2.2 eV and 22 at 3.4 eV. It is already over 1 at 0.3 eV, the lowest energy that is looked at, so no onset is given. It is over 1 at the plasmon, so no clear window, in which it would stay under 1, opens there.", "At 633 nm, depending on the polarisation, it reflects 49% across c and 46% along c, a contrast of 3 points.", "Between 0.5 and 5 eV, a small sphere of it in water absorbs with its most prominent peak at 0.78 eV, where its cross-section for each volume is 20 μm² per μm³ and ε is −3.6 + 4.0i for the polarisation that absorbs most. By 5 eV that cross-section has risen further, to 87. The sphere's plasmon needs ε₁ near −3.5 and a small ε₂.", "The remaining notes are on the crystal's structure and ground state.", "The ground state's Fermi level lies about 0.5 eV above a gap of about 0.5 eV, with 1 electron between them for every 15 atoms."]}, "run_times": {"this_property": ["r²SCAN+rVV10 single point with independent-particle optics (15 atoms, 160 k-points, 80-point k-mesh for the optics, 201 bands, k·p interpolation between the k-points): 44 s on 16 vCPUs (AMD EPYC)."]}}